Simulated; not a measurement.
{"property": "capture of carriers at a defect's level", "host": "zinc-blende ZnS", "formula": "ZnS", "space_group": "F-43m", "defect": "Au on a site of Zn", "symbol": "Au_Zn", "level": "(+1/0)", "series": ["Capture at the levels of Au_Zn in zinc-blende ZnS", "Capture at the (+1/0) level of Au_Zn in zinc-blende ZnS, alone and with a neighbouring defect", "Capture at the (+1/0) level of defects on a site of Zn in zinc-blende ZnS", "Capture at the (+1/0) level of Au on a cation's site, in several hosts"], "method": "Every value is calculated by DFT, and not measured, in our plane-wave PAW DFT code. Each is under its method's name: the screened hybrid HSE06; DD-r²SCAN, which is r²SCAN with a share of 1/ε∞ = 0.184 of unscreened exact exchange; the middle-range hybrid HISS; or plain r²SCAN, whose gap is too narrow. The cell has 216 sites, on r²SCAN's lattice, with one mean-value k-point and smooth cutoffs centred on 330 eV (HSE06 and HISS) and 420 eV (DD-r²SCAN and r²SCAN). Each charge's start came from a search of many sites, shapes and spins in r²SCAN and HSE06. HSE06 relaxed those starts. To find two states that a downhill path joins, one charge's structure is then given the other charge and relaxed. Each method relaxed both states at those spins, and followed each along the line through the minima, with closed shells kept unpolarised. Lower electronic states were searched for at both minima's structures, and not at the other points. The points take a looser SCF tolerance than the default, which moved a test's energy by under 0.2 meV. Where the carrier leaves its orbital on the defect, the difference of the two curves is extended as a straight line. Levels have Kumagai and Oba's correction (Phys. Rev. B 89, 195205), and count from that method's own band edges. The ions beyond the cell are added, as a second vibration that a point charge displaces, to the relaxation energies, Huang–Rhys factors, light, barriers and cross-sections. Cross-sections follow Alkauskas, Yan and Van de Walle (Phys. Rev. B 90, 075202), on each method's anharmonic curves. All take HSE06's electron–phonon coupling with the bands within 26 meV of the edge, uncorrected for the cell's charge, and a point charge's Sommerfeld factor at HSE06's harmonic mean mass. That analysis is by our own code. There is no spin–orbit coupling, dispersion term, vibrational entropy or narrowing of the gap by vibrations.", "lab_check": {"result": "This kind missed most of the marks that were set before it was compared with measurements. Only its levels passed. The figures are HSE06's, mostly for Si, Ge and GaN, and no gate oxide or silicon nitride was checked.", "levels": "Passed in HSE06 and DD-r²SCAN, and missed in the other two. 55 of 57 were found, and missed by 0.13 eV on average (10% of the gap), and by up to 0.67. DD-r²SCAN's missed by 0.13, HISS's by 0.18 and r²SCAN's by 0.28. Differences within a host missed by 0.14 eV, which is 90% of their mean size, though those over 0.2 eV had the right sign in 93% of pairs. The only three in oxides (Ga₂O₃ and ZnO) were all about 0.4 eV too shallow (34 to 71% of their depth). HSE06's gaps of GaN and AlN are 8% too narrow, and the other hybrids' 5 to 16% too wide. Oxides' gaps may be further off.", "relaxation_energies": "Missed. 20 were too large by 0.17 eV on average (53% of the measured mean), as an offset and not a factor, and the other hybrids' were larger still. In GaN about 0.07 eV of that comes from how the measured ones are defined. Changes within a host were good to 28%, and those over 0.1 eV had the right sign in 96% of pairs. Ten phonon energies were 37% too low, largely as they leave out the ions beyond the cell.", "light": "Missed. All 16 energies were too low, by 0.45 eV on average (17%; DD-r²SCAN's missed by 12% and HISS's by 11%) and by up to 1.3 in ZnO, though changes over 0.2 eV within a host all had the right sign. Ten widths in GaN were within 11% on average, but their order was unreliable.", "cross_sections": "Missed badly. 30 of 44 got a value. The 16 that release under three times their relaxation energy were off by a median factor of 10, and by up to 10⁵. The other 14 were off by a median factor of about 6,000, and by up to 10¹⁰ or more, nearly all too low, as were all 7 at attractive centres.", "barriers": "Missed. The cross-sections' own had a value for only 11, which missed by 0.02 eV on average, or as much as their size. Of the 16 classical barriers on the curves, 8 were under 0.1 eV, and the rest were 0.12 to 2.3 eV. So a high barrier or a small cross-section here doesn't show that the real capture is slow."}, "known_error": "A random sample, of 69 levels of 25 defects, was repeated in HSE06 in a cell about twice as large, at one k-point. In gaps over 2 eV the levels moved by 0.3% of the gap on average, the relaxation energies by 1.5% of their mean and the barriers by 5% of theirs. In narrower gaps those were 1.3%, 7% and 27%, the last mostly in a few cases. Cross-sections typically moved under twofold, but at worst by over 10⁵ (in Ge). By the later, fuller set of those repeats, about one in nine distances between the minima, and one in seven Huang–Rhys factors, moved by 10% or more. Searching 26 crossings in all coordinates changed their barriers by about 20% of their mean, and lowered 5 by over 0.1 eV. In a small cell, VASP's HSE06 repeated 172 sums of the two relaxation energies to 0.3% of their mean in the wider gaps, and to 0.5% in the narrower. In one more it ended in another electronic state, and was 55% higher. A barrier that rests on an extended curve is rough. Searching 47 defects again, with three times the random moves, found a state that was over 0.1 eV lower at 5 of their 154 stable charges (3%), all in oxides.", "definitions": "Q is the mass-weighted distance along the straight line from the higher charge's minimum (x = 0) to the lower's (x = 1). A charge's relaxation energy is its energy at the other's structure above its own minimum. Its phonon energy is from the cell's curvature along Q about that minimum, and its Huang–Rhys factor counts the phonons in its relaxation. A barrier on the curves is the least classical energy at which the two states meet, with the carrier at its band's edge. Tunnelling or a crossing off the line can make a real activation energy far lower, and a repulsive centre's field adds to it. Marcus's is (released − λ)²/4λ, for the mean relaxation energy λ, where the two are within twofold. A capture is inverted if it releases more than the final charge's relaxation energy. Light's energies are vertical ones, between the level and that band's edge. They're given where they lie in the gap and both charges keep the carrier on the defect, and don't show that it glows. A width is at half height, for a Gaussian. It takes one vibration along the line for all those in the cell, and so is narrower than they would give wherever soft and stiff ones both take part. A cross-section is for direct capture by many phonons alone, into one final structure, and is the coefficient over √(3kT/m), with the density-of-states mass. It leaves out capture through excited or hydrogen-like states, other vibrations, Auger capture and light, so a real one can be far larger. The carrier is taken to be in its band, though many oxides trap holes by themselves. A host's atom between the sites, with an empty site beside it, has sometimes just swung aside by about 1 Å, with its bonds whole. A small v is a vacancy.", "band_gap_eV": {"HSE06": 3.38, "DD-r²SCAN": 3.94, "HISS": 3.92, "r²SCAN": 2.71}, "level_above_valence_band_eV": {"HSE06": 0.23, "DD-r²SCAN": 0.45, "HISS": 0.36, "r²SCAN": 0.07}, "distance_between_the_minima_u½Å": {"HSE06": 1.92, "DD-r²SCAN": 2.61, "HISS": 2.14, "r²SCAN": 2.94}, "longest_move_of_an_atom_Å": {"HSE06": 0.08, "DD-r²SCAN": 0.13, "HISS": 0.09, "r²SCAN": 0.17}, "part_of_each_relaxation_energy_from_ions_beyond_the_cell_eV": 0.08, "states": [{"charge": 1, "net_spin_μB": 2, "structure_in_HSE06": "One Au lies on a 4-fold site of Zn, with 4 S at 2.37 to 2.47 Å.", "relaxation_is_a_rough_one_from_an_extended_curve_in": "r²SCAN", "relaxation_energy_eV": {"HSE06": 0.21, "DD-r²SCAN": 0.26, "HISS": 0.28, "r²SCAN": 0.15}, "phonon_energy_meV": {"HSE06": 17, "DD-r²SCAN": 15, "HISS": 19, "r²SCAN": 8}, "Huang_Rhys_factor": {"HSE06": 9.3, "DD-r²SCAN": 13.0, "HISS": 12.0, "r²SCAN": 10.0}}, {"charge": 0, "net_spin_μB": 1, "structure_in_HSE06": "One Au lies on a 4-fold site of Zn, with 4 S at 2.37 to 2.52 Å.", "relaxation_energy_eV": {"HSE06": 0.24, "DD-r²SCAN": 0.27, "HISS": 0.31, "r²SCAN": 0.16}, "phonon_energy_meV": {"HSE06": 19, "DD-r²SCAN": 15, "HISS": 21, "r²SCAN": 9}, "Huang_Rhys_factor": {"HSE06": 10.0, "DD-r²SCAN": 14.0, "HISS": 12.0, "r²SCAN": 11.0}}], "electron_capture": {"reaction": "Au_Zn(+1) + e⁻ → Au_Zn(0)", "centre": "attractive", "energy_released_eV": {"HSE06": 3.14, "DD-r²SCAN": 3.49, "HISS": 3.56, "r²SCAN": 2.64}, "barrier_rests_on_an_extended_curve_in": "HSE06, DD-r²SCAN, HISS and r²SCAN", "barrier_on_the_curves_eV": {"HSE06": "over 2.5", "DD-r²SCAN": "over 2.5", "HISS": "over 2.5", "r²SCAN": "over 2.5"}, "Marcus's_barrier_eV": {"HSE06": "over 2.5", "DD-r²SCAN": "over 2.5", "HISS": "over 2.5", "r²SCAN": "over 2.5"}, "emitted_light_eV": {"HSE06": 2.9, "DD-r²SCAN": 3.22, "HISS": 3.26, "r²SCAN": 2.48}, "its_width_at_0_K_eV": {"HSE06": 0.19, "DD-r²SCAN": 0.18, "HISS": 0.2, "r²SCAN": 0.16}, "absorbed_light_that_frees_the_carrier_eV": {"HSE06": 3.35, "DD-r²SCAN": 3.75, "HISS": 3.85}, "doubts_on_the_cross_section": "In HSE06 the capture releases over three times its relaxation energy, where one vibration gives far too little, and other routes usually take over. The coupling along the line is very weak, as it is where symmetry forbids it, so other vibrations, or a band just past the edge, may carry the capture. An attractive centre often captures much faster through its hydrogen-like states.", "direct_multiphonon_cross_section_at_300_K_cm²": {"HSE06": "under 1e-24", "DD-r²SCAN": "under 1e-24", "HISS": "under 1e-24", "r²SCAN": "under 1e-24"}, "in_HSE06": {"coupling_eV_per_u½Å": 0.0003, "coupling_taken_at": "Au_Zn(0)", "Sommerfeld_factor_at_300_K": 8.5}}, "hole_capture": {"reaction": "Au_Zn(0) + h⁺ → Au_Zn(+1)", "centre": "neutral", "energy_released_eV": {"HSE06": 0.23, "DD-r²SCAN": 0.45, "HISS": 0.36, "r²SCAN": 0.07}, "barrier_rests_on_an_extended_curve_in": "HSE06, DD-r²SCAN and HISS", "barrier_on_the_curves_eV": {"HSE06": 0.0, "DD-r²SCAN": 0.04, "HISS": 0.01, "r²SCAN": 0.01}, "Marcus's_barrier_eV": {"HSE06": 0.0, "DD-r²SCAN": 0.03, "HISS": 0.0, "r²SCAN": 0.01}, "emitted_light_eV": {"DD-r²SCAN": 0.19, "HISS": 0.08}, "absorbed_light_that_frees_the_carrier_eV": {"HSE06": 0.48, "DD-r²SCAN": 0.71, "HISS": 0.67, "r²SCAN": 0.23}, "direct_multiphonon_cross_section_at_300_K_cm²": {"HSE06": 2.7e-14, "DD-r²SCAN": 1.8e-14, "HISS": 2.6e-14, "r²SCAN": 3.2e-14}, "its_range_among_the_hybrids_in_decades": 0.2, "in_HSE06": {"coupling_eV_per_u½Å": 0.022, "coupling_taken_at": "Au_Zn(+1)", "Sommerfeld_factor_at_300_K": 1.0, "coefficient_at_300_K_cm³_per_s": 3.1e-07, "cross_section_cm²": {"150 K": 4.4e-14, "450 K": 1.9e-14}, "its_activation_energy_near_300_K_eV": -0.02}}, "agreement_between_methods": {"the_level_lies": {"in the gap's lower half": "HSE06, DD-r²SCAN, HISS and r²SCAN"}, "the_lower_barrier_on_the_curves_is": {"the hole's": "HSE06, DD-r²SCAN, HISS and r²SCAN"}, "the_electron's_capture_is": {"inverted": "HSE06, DD-r²SCAN, HISS and r²SCAN"}, "the_hole's_capture_is": {"inverted": "HSE06, DD-r²SCAN and HISS", "not inverted": "r²SCAN"}, "range_of_λ_among_the_hybrids_as_percent_of_its_mean": 26}, "atoms_in_HSE06": {"orbital_that_takes_the_carrier": "By Löwdin's projections at x = 0.5 and one k-point, which can make like atoms differ, it has 23% on S3 (mostly p), 23% on S4 (mostly p) and 20% on Au1 (mostly d), and 7% on the half of the atoms that is furthest from the defect.", "bonds_and_near_distances_that_change_most_Å_from_+1_to_0": ["S3–Zn1 2.373 → 2.304", "Zn2–S4 2.373 → 2.305", "S3–Au1 2.472 → 2.523", "S4–Au1 2.473 → 2.520", "Zn3–S3 2.373 → 2.326", "Zn4–S4 2.372 → 2.328"], "columns": "atom | place at x = 0, in Å from the defect's middle | move to x = 1, in Å | moments at x = 0 and 1, in μB | Bader charges likewise", "nearest_atoms": ["Au1 | 0.00 0.00 0.00 | -0.04 0.01 0.00 | 0.51 0.34 | 0.35 0.31", "S1 | -1.13 -1.47 1.48 | 0.00 -0.01 0.01 | 0.15 0.11 | -0.79 -0.81", "S2 | -1.11 1.48 -1.48 | -0.01 0.02 -0.01 | 0.18 0.12 | -0.77 -0.80", "S3 | 1.57 -1.34 -1.36 | -0.04 -0.05 -0.04 | 0.32 0.11 | -0.71 -0.85", "S4 | 1.57 1.36 1.34 | -0.04 0.04 0.05 | 0.32 0.12 | -0.71 -0.84", "Zn1 | 0.18 -2.71 -2.72 | 0.03 -0.02 -0.02 | 0.01 0.00 | 0.98 0.98", "Zn2 | 0.18 2.72 2.71 | 0.03 0.02 0.02 | 0.01 0.00 | 0.98 0.98", "Zn3 | 2.92 -2.70 0.03 | -0.04 0.03 -0.05 | 0.01 0.01 | 0.98 0.98", "Zn4 | 2.92 -0.03 2.70 | -0.04 0.05 -0.03 | 0.01 0.01 | 0.98 0.98", "Zn5 | 2.92 0.05 -2.72 | -0.04 -0.05 0.03 | 0.01 0.01 | 0.98 0.98"]}, "curves_in_HSE06": {"columns": "x | Q in u½Å | the cell's energy in eV above its own minimum, of Au_Zn(+1) | of Au_Zn(0). Brackets mark a point that the curve leaves out, as one charge's electrons are changing their state there or before it, and a dash one that wasn't obtained.", "points": ["-4.59 | -8.79 | 2.586 | –", "-3.34 | -6.40 | 1.394 | –", "-2.17 | -4.17 | 0.597 | –", "-1.05 | -2.02 | 0.141 | (0.553)", "0.00 | 0.00 | 0.000 | 0.157", "0.25 | 0.48 | 0.008 | 0.089", "0.50 | 0.96 | 0.031 | 0.040", "0.75 | 1.44 | 0.070 | 0.010", "1.00 | 1.92 | 0.124 | 0.000", "1.94 | 3.71 | (0.446) | 0.144", "2.91 | 5.57 | (0.968) | 0.608", "3.87 | 7.41 | – | 1.409", "4.86 | 9.31 | – | 2.609"]}, "host_crystal": {"primitive_cell_Å": ["2.6951 -2.6951 0.0000", "-2.6951 0.0000 -2.6951", "2.6951 2.6951 0.0000"], "supercell_matrix": [[-3, 0, 3], [-3, 0, -3], [-3, -6, -3]], "nearest_image_Å": 16.2, "means_over_directions_in_r²SCAN": {"optical_permittivity": 5.43, "static_permittivity": 8.53, "mean_longitudinal_optical_phonon_meV": 42}, "masses_of_one_band_and_valley_in_HSE06": {"electron": {"density_of_states": 0.2, "harmonic_mean": 0.2}, "hole": {"density_of_states": 1.0, "harmonic_mean": 0.39}}}, "run_times": ["HSE06 relaxation and search for lower electronic states in our DFT code, 3 runs (216 atoms): 35 to 58 s each on one H100.", "HSE06 in our DFT code: both charges' relaxations, the points of both curves, and the searches for lower electronic states (216 atoms): 334 s on one H100.", "HSE06 relaxation of the perfect supercell, and band edges in the primitive cell, in our DFT code (216 atoms): 12 s on one H100.", "HSE06 electron–phonon couplings with the band edges in our DFT code (216 atoms): 253 s on one H100.", "DD-r²SCAN in our DFT code: both charges' relaxations, the points of both curves, and the searches for lower electronic states (216 atoms): 696 s on one H100.", "DD-r²SCAN relaxation of the perfect supercell, and band edges in the primitive cell, in our DFT code (216 atoms): 18 s on one H100.", "HISS in our DFT code: both charges' relaxations, the points of both curves, and the searches for lower electronic states (216 atoms): 540 s on one H100.", "HISS relaxation of the perfect supercell, and band edges in the primitive cell, in our DFT code (216 atoms): 26 s on one H100.", "r²SCAN in our DFT code: both charges' relaxations, the points of both curves, and the searches for lower electronic states (216 atoms): 2,794 s on 32 vCPUs (AMD EPYC 9755).", "r²SCAN relaxation of the perfect supercell, and band edges in the primitive cell, in our DFT code (216 atoms): 52 s on 32 vCPUs (AMD EPYC 9755)."]}